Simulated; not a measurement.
{"formula": "TeCl", "space_group": "C2/m", "property": "effective masses", "method": {"name": "r²SCAN+rVV10 without spin–orbit coupling or phonons, as the bare bands' conductivity masses, averaged over each edge's carriers at 300 K", "program": "The DFT code and BoltzTraP2 26.3.1", "known_error": "In our tests against HSE06 with spin–orbit coupling, r²SCAN's mean masses were 8% off for the electrons of 12 semiconductors and 13% off for the holes of nine, which were mostly too light."}, "notes": ["A carrier's mass is the harmonic mean over directions.", "The distance to the next band is the least at one k-point, among the states within 0.1 eV of the edge.", "Spin–orbit coupling on its heavy atoms can change the masses markedly.", "Coordinates of k are in the reciprocal axes of the conventional cell."], "caution": "The crystal's structure or ground state is in some doubt; see the notes after the results.", "values": {"electron_mass_mₑ": 0.33, "electron_masses_by_direction_mₑ": {"along b": 0.15, "along a": 0.42, "normal to the ab plane": 9.8}, "electron_density_of_states_mass_mₑ": 0.78, "effective_density_of_conduction_states_at_300_K_per_cm3": 1.7e+19, "conduction_bottom_at": "zone-boundary point k = (1, 0, −1)", "distance_to_the_next_conduction_band_eV": 0.53, "hole_mass_mₑ": 1.6, "hole_masses_by_direction_mₑ": {"at 5° from the normal to the ab plane": 0.8, "along b": 3.0, "at 5° from a": 4.2}, "hole_density_of_states_mass_mₑ": 2.9, "effective_density_of_valence_states_at_300_K_per_cm3": 1.3e+20, "valence_top_at": "zone-boundary point k = (0, 0, 0.5)", "distance_to_the_next_valence_band_eV": 0.33}, "structure": {"cell": {"a": 13.636, "b": 4.059, "c": 11.194, "beta": 130.7}, "sites": [["Te", "4i", 0.1038, 0, 0.301], ["Te", "4i", 0.2261, 0, 0.658], ["Cl", "4i", 0.3298, 0, 0.9339], ["Cl", "4i", 0.4677, 0, 0.3171]], "relaxed_in": "r²SCAN+rVV10", "starting_structure": "a calculated one, made by putting other elements into a structure from the Materials Project or the Crystallography Open Database and relaxing it with the learned potential PET-OMat"}, "ground_state": {"method": "r²SCAN+rVV10", "program": "dft", "energy_above_hull_meV_per_atom": 29, "magnetic_order": "none"}, "notes_on_the_results": {"notes": ["The remaining notes are on the crystal's structure and ground state.", "Learned potentials relaxed some other structures of this formula and put them higher, and DFT didn't calculate them, so one may still be lower.", "At its size, the gap in r²SCAN+rVV10 is typically 20 to 40% too narrow, by our tests, and can be under half the real one."]}, "run_times": {"this_property": ["r²SCAN+rVV10 single point with band energies, 5 runs (8 atoms, 48 k-points): from 6 s (bands at 69 k-points) to 19 s (bands at 320 k-points) on 16 vCPUs (Intel Xeon), summing to 61 s.", "BoltzTraP2, band interpolation and Boltzmann transport (8 atoms, 3 bands, 578 irreducible k-points): 5 s on 4 vCPUs (Intel Xeon).", "Together these used 17 vCPU-minutes."]}}